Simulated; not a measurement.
{"formula": "Cr3Fe3SiAs2", "space_group": "P-62m", "property": "magnetic moments under pressure", "method": {"name": "r²SCAN, from cells of slightly less and more volume with the shape and atoms relaxed, at 0 K", "program": "dft", "known_error": "In our tests of r²SCAN on three strongly magnetic metals, the net moment's fall with pressure was within 12% of the measured one in two of them, but three times too small in YFe₂, and in 29 crystals whose d ln m/d ln V was 1 or more, another meta-GGA found no magnetic order in half, and typically differed by a factor of two in the rest."}, "notes": ["r²SCAN can give V, Cr or Mn moments that are too large, or that the real metal lacks, and may then make it far too soft. In one test, on ten metals in which a third or more of the atoms were of those elements and had at least 1 μB, three bulk moduli were 24 to 43% below the measured ones, and the rest within 18%.", "The remaining notes are on the crystal's structure and ground state.", "r²SCAN puts the magnetic metals Cr, Fe and Co too low in energy beside many of their compounds, so one that has been made can seem unstable, most of all where that element is among its competing phases.", "r²SCAN can give a metal moments that are too large, or that the real one lacks, and can choose the wrong order.", "r²SCAN's large moments on Cr made several metals' volumes over 5% too large in our tests."], "caution": "The crystal's structure or ground state is in some doubt; see the notes after the results.", "values": {"log_moment_slope_with_log_volume": 1.18, "hydrostatic_bulk_modulus_GPa": 119}, "structure": {"cell": {"a": 6.233, "c": 3.543}, "sites": [["Cr", "3f", 0.3958, 0, 0], ["Fe", "3g", 0.7557, 0, 0.5], ["Si", "1a", 0, 0, 0], ["As", "2d", "1/3", "2/3", 0.5]], "relaxed_in": "r²SCAN", "starting_structure": "a calculated one from the Materials Project"}, "ground_state": {"method": "r²SCAN", "program": "dft", "energy_above_hull_meV_per_atom": 103, "magnetic_order": "antiferromagnetic"}, "notes_on_the_results": {"notes": ["With 2% less and more volume (steps of 0.02 in ln V), and the shape and atoms relaxed, in the same magnetic order, the pressure changes by +2.48 and −2.29 GPa, which is a bulk modulus of 119 GPa. Each 1% of volume changes a by 0.25% and c by 0.50%.", "The integral of the spin density's size, which is 1.87 μB per atom, changes by −2.45% when squeezed and by +2.27% when stretched, so d ln m/d ln V is 1.18.", "The remaining notes are on the crystal's structure and ground state.", "A non-collinear magnetic order, of which none was calculated, is likely to be lower.", "In its magnetic order, a distortion strains the crystal by up to 0.4% and shifts atoms by up to 0.07 Å, which is averaged out in the structure that is given."]}, "run_times": {"this_property": ["r²SCAN relaxation in a fixed cell, 6 runs (18 atoms, 392 k-points, spin-polarised): from 46 s (2 steps) to 1.8 min (5 steps) on 16 vCPUs, summing to 7.8 min."]}}